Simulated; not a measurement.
{"formula": "LiH", "space_group": "Fm-3m", "property": "relaxed structure and ground state", "method": {"name": "r²SCANh", "program": "dft", "in_general": "The crystal is relaxed with density functional theory in a plane-wave PAW code, using r²SCANh, a hybrid of r²SCAN with a tenth of exact exchange, with spin. DFT starts from a learned potential's guess (PET-MAD or PET-OMat) where that lies near the starting structure, and from the starting structure too where the guess goes far. A few collinear magnetic orders are tried wherever a moment survives, and the relaxation keeps the starting symmetry unless such an order lowers it. All this is at 0 K, for perfectly ordered crystals, without zero-point energy, spin–orbit coupling, a Hubbard U or long-range dispersion forces. Here r²SCAN relaxes each crystal first and searches its magnetic orders. r²SCANh then relaxes it again on a coarser k-mesh, and its energy is corrected to the usual mesh by the change that r²SCAN shows between the two. That leaves an error of about 2 meV per atom in an insulator, and up to 20 in a metal. Where both functionals give a crystal no moments and a gap of over 0.15 eV, and r²SCAN shows that the coarser mesh displaces its structure, that is corrected in the same way."}, "values": {"volume_Å3_per_atom": 8.01, "density_g_per_cm3": 0.82, "formation_energy_eV_per_atom": -0.479, "band_gap_eV": 4.21, "least_direct_gap_eV": 4.21, "magnetic_order": "none"}, "structure": {"cell": {"a": 4.002}, "sites": [["Li", "4a", 0, 0, 0], ["H", "4b", 0.5, 0.5, 0.5]], "relaxed_in": "r²SCANh", "starting_structure": "a measured one, of the deuterated compound, from the Crystallography Open Database", "before_relaxation": {"space_group": "Fm-3m", "cell": {"a": 4.074}, "sites": [["Li", "4a", 0, 0, 0], ["H", "4b", 0.5, 0.5, 0.5]]}}, "measured": ["Measured at an unlisted temperature: a = 4.074 Å (Wu et al., Acta Crystallographica B, 2007; COD 2102764). That crystal had deuterium in place of hydrogen. The relaxed volume is 5.2% smaller."], "notes_on_the_results": {"notes": ["Relaxed LiH: space group Fm-3m, 2 atoms in the primitive cell, 8.01 Å³ per atom, 0.82 g/cm³", "Neighbours: Li has 6 H at 2.00 Å [LiH₆ octahedron]. H has 6 Li at 2.00 Å. The shortest Li–Li distance is 2.83 Å.", "Formation energy: −0.479 eV per atom, from bcc Li (space group Im-3m) and H₂ molecules.", "Magnetism: no moments.", "r²SCAN had relaxed the crystal to 8.04 Å³ per atom.", "Band gap (r²SCANh): 4.21 eV, direct, at X. On this structure r²SCAN's gap is 3.63 eV, and direct."]}, "run_times": {"this_calculation": ["r²SCAN single point, 4 runs (2 atoms): from 1 s (8×8×8 k-mesh, spin-polarised) to 2 s (6×6×6 k-mesh) on 4 vCPUs (Intel Xeon), summing to 5 s.", "r²SCAN relaxation (2 atoms, 8×8×8 k-mesh, 3 steps): 1 s on 4 vCPUs (Intel Xeon).", "r²SCANh relaxation (2 atoms, 6×6×6 k-mesh, 3 steps): 2 s on 16 vCPUs (Intel Xeon).", "r²SCAN single point with band energies, 2 runs (2 atoms, 8×8×8 k-mesh): 1 s (bands at 133 k-points) and 1 s (bands at 12 k-points) on 4 vCPUs (Intel Xeon).", "r²SCANh single point with band energies (2 atoms, 7×7×7 k-mesh, bands at 1 k-point): 1 s on 16 vCPUs (Intel Xeon).", "Together these used 80 vCPU-seconds."]}}